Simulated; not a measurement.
{"formula": "LiAcBiH", "space_group": "P3m1", "property": "Bader charges", "method": {"name": "r²SCAN, with Bader's analysis of the density", "program": "our DFT code", "known_error": "In our tests on over 100 crystals, our DFT code's and VASP's mean charges of an element differed by 0.01 e in the median, and by about 0.3 e at most, in perchlorates, where our DFT code's match a calculation with all the electrons."}, "notes": ["A Bader charge is not an oxidation state: in a salt it's usually smaller, and in an alloy it also counts how the atoms share the space.", "Our own script averages the atoms' charges, and gives any maximum of the density on a bond between two like atoms of a non-metal or metalloid to those atoms.", "The values leave out spin–orbit coupling.", "The remaining notes are on the crystal's structure and ground state.", "Without spin–orbit coupling, the gap in r²SCAN of a compound of Pb, Bi or Po can be far wider than the real one, as it is in PbTe and Bi₂Te₃.", "With spin–orbit coupling a gap in r²SCAN is usually too narrow, so it needn't be nearer the real one than the gap without."], "values": {"mean_charges_e": {"Li": 0.85, "Ac": 1.78, "Bi": -1.87, "H": -0.76}, "mean_basin_volumes_Å3": {"Li": 3.5, "Ac": 27.1, "Bi": 46.4, "H": 11.4}}, "structure": {"cell": {"a": 4.652, "c": 4.719}, "sites": [["Li", "1a", 0, 0, 0], ["Ac", "1b", "1/3", "2/3", 0.4505], ["Bi", "1c", "2/3", "1/3", 0.9377], ["H", "1a", 0, 0, 0.4142]], "relaxed_in": "r²SCAN", "starting_structure": "a calculated one from the Alexandria database"}, "ground_state": {"method": "r²SCAN", "program": "our DFT code", "energy_above_hull_meV_per_atom": 0, "magnetic_order": "none"}, "run_times": {"this_property": ["Our DFT code, r²SCAN single point with Bader charges (4 atoms, 486 k-points): 8 s on 4 vCPUs (AMD EPYC)."]}}